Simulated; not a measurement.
{"formula": "SrTiRuO6", "space_group": "P2", "property": "electric field gradients and quadrupole couplings", "method": {"name": "r²SCAN", "program": "dft", "known_error": "In our tests on 74 crystals, none a known magnet or with a U, 83 quadrupole couplings lay typically 10% from the measured ones, but small ones can be far off, and in four salts with nearly degenerate d orbitals Fe's Mössbauer splittings were mostly 1.6 to 3 times too large."}, "notes": ["The gradients are for atoms at rest. Vzz is the tensor's principal value of largest size. A coupling is the size of eQVzz/h, for the isotope's tabulated quadrupole moment Q (Stone, IAEA, INDC(NDS)-0833, 2021). A site's number counts its element's sites in the structure's order.", "The gradients are those of the magnetic state, whose order, uneven filling of the orbitals or slight distortion can give a site a gradient or an asymmetry that the structure's symmetry forbids. Where it makes a site's atoms differ, the largest is given. An NQR line leaves out the hyperfine field of that order, which would split it.", "The remaining notes are on the crystal's structure and ground state.", "Without a U, r²SCAN can turn an insulating oxide or halide with moments into a metal.", "r²SCAN can give a metal moments that are too large, or that the real one lacks, and can choose the wrong order."], "caution": "Some of these results are doubtful; see the notes after them.", "structure": {"cell": {"a": 5.117, "b": 8.967, "c": 5.34, "beta": 90.66}, "sites": [["Sr", "1a", 0, 0, 0], ["Sr", "1c", 0.5, 0.4799, 0], ["Ti", "1b", 0, 0.3413, 0.5], ["Ti", "1d", 0.5, 0.8119, 0.5], ["Ru", "1b", 0, 0.6648, 0.5], ["Ru", "1d", 0.5, 0.1499, 0.5], ["O", "2e", 0.1265, 0.4976, 0.3009], ["O", "2e", 0.1769, 0.8094, 0.3031], ["O", "2e", 0.2158, 0.1872, 0.2936], ["O", "2e", 0.2998, 0.2917, 0.704], ["O", "2e", 0.3159, 0.6785, 0.7043], ["O", "2e", 0.3799, 0.994, 0.6981]], "relaxed_in": "r²SCAN", "starting_structure": "a calculated one from the Alexandria database"}, "values": {"sites": {"Sr1": {"Vzz_1e21_V_per_m2": -3.13, "asymmetry": 0.16, "isotope": "87Sr", "quadrupole_coupling_size_MHz": 23.1, "highest_NQR_line_MHz": 3.84}, "Sr2": {"Vzz_1e21_V_per_m2": -3.71, "asymmetry": 0.24, "isotope": "87Sr", "quadrupole_coupling_size_MHz": 27.4, "highest_NQR_line_MHz": 4.54}, "Ti1": {"Vzz_1e21_V_per_m2": -3.7, "asymmetry": 0.38, "Vzz_axis": "at 85° to its shortest bond (to O)", "isotope": "49Ti", "quadrupole_coupling_size_MHz": 22.1, "highest_NQR_line_MHz": 4.66}, "Ti2": {"Vzz_1e21_V_per_m2": -1.54, "asymmetry": 0.07, "Vzz_axis": "at 52° to its shortest bond (to O)", "isotope": "49Ti", "quadrupole_coupling_size_MHz": 9.22, "highest_NQR_line_MHz": 1.97}, "Ru1": {"Vzz_1e21_V_per_m2": -1.81, "asymmetry": 0.21, "isotope": "101Ru", "quadrupole_coupling_size_MHz": 20.2, "highest_NQR_line_MHz": 6.0}, "Ru2": {"Vzz_1e21_V_per_m2": -7.71, "asymmetry": 0.97, "isotope": "101Ru", "quadrupole_coupling_size_MHz": 85.7, "highest_NQR_line_MHz": 22.8}, "O1": {"Vzz_1e21_V_per_m2": 4.93, "asymmetry": 0.08, "isotope": "17O", "quadrupole_coupling_size_MHz": 3.05, "highest_NQR_line_MHz": 0.915}, "O2": {"Vzz_1e21_V_per_m2": 4.92, "asymmetry": 0.58, "isotope": "17O", "quadrupole_coupling_size_MHz": 3.05, "highest_NQR_line_MHz": 0.865}, "O3": {"Vzz_1e21_V_per_m2": 6.9, "asymmetry": 0.66, "isotope": "17O", "quadrupole_coupling_size_MHz": 4.27, "highest_NQR_line_MHz": 1.2}, "O4": {"Vzz_1e21_V_per_m2": 5.18, "asymmetry": 0.57, "isotope": "17O", "quadrupole_coupling_size_MHz": 3.21, "highest_NQR_line_MHz": 0.912}, "O5": {"Vzz_1e21_V_per_m2": 5.47, "asymmetry": 0.12, "isotope": "17O", "quadrupole_coupling_size_MHz": 3.39, "highest_NQR_line_MHz": 1.01}, "O6": {"Vzz_1e21_V_per_m2": -6.22, "asymmetry": 0.6, "isotope": "17O", "quadrupole_coupling_size_MHz": 3.85, "highest_NQR_line_MHz": 1.09}}}, "ground_state": {"method": "r²SCAN", "program": "dft", "energy_above_hull_meV_per_atom": 72, "magnetic_order": "ferromagnetic", "kind_of_order_is_decided_in_this_method": false}, "notes_on_the_results": {"notes": ["At Sr1, Sr2, Ru1, Ru2, O1, O2, O3, O4, O5 and O6, a coarser mesh of k-points may change the gradient by up to a quarter, or by 0.04 × 10²¹ V/m² where it is small.", "Where the asymmetry is near 1, Vzz's sign and axis say little.", "The remaining notes are on the crystal's structure and ground state.", "The crystal's relaxation began in space group P312 with 9 atoms in the primitive cell, and didn't keep that symmetry.", "The magnetic order is undecided, since the lowest states are too close to rank with confidence.", "The ground state leaves out spin–orbit coupling, which is strong on Ru, and can change or remove the moments, and with them the order and any gap."]}, "run_times": {"this_property": ["r²SCAN single point with electric field gradients, 2 runs (36 atoms, spin-polarised): 2.0 min (112 k-points) and 3.4 min (196 k-points) on 16 vCPUs (AMD EPYC)."]}}